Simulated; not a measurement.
{"formula": "K2Hg(CN)4", "space_group": "Fd-3m", "property": "the elastic constants, and the bulk, shear and Young's moduli", "method": {"name": "small strains, starting from the crystal as relaxed in PBEsol", "program": "our DFT code", "run_in": "PBEsol", "as_run": ["Our DFT code strained the relaxed crystal, in PBEsol."], "in_general": "The cell is strained slightly along each independent direction, its atoms are relaxed, and the elastic constants are read from the stresses, in the ground state's own method and magnetic order. The moduli are Hill's means for a dense polycrystal at 0 K. They say how a perfect crystal gives at first, and nothing of when it yields or breaks. Our DFT code, VASP or ABINIT gives the forces and stresses, and our own scripts fit the constants to them. Outside our DFT code they also relax the atoms, and they correct VASP's stress for its cutoff."}, "notes": ["Our DFT code strained the relaxed crystal, in PBEsol."], "values": {"bulk_modulus_in_GPa": 16, "shear_modulus_in_GPa": 3, "Young's_modulus_in_GPa": 9}, "structure": {"origin_choice": 2, "cell": {"a": 12.776}, "sites": [["K", "16c", 0, 0, 0], ["Hg", "8b", 0.375, 0.375, 0.375], ["C", "32e", 0.2774, 0.2774, 0.2774], ["N", "32e", 0.2247, 0.2247, 0.2247]], "relaxed_in": "PBEsol", "starting_structure": "a calculated one from the Materials Project"}, "notes_on_the_results": {"notes": ["Elastic constants in GPa (atoms relaxed under strains of about 1%): C₁₁ = 22.0, C₁₂ = 13.1, C₄₄ = 2.7.", "A polycrystal, by Hill's mean: bulk modulus 16.1 GPa, shear modulus 3.3 GPa, Young's modulus 9.3 GPa, Poisson's ratio 0.40."]}, "run_times": {"this_calculation": ["Our DFT code, PBEsol relaxation in a fixed cell for the elastic constants, 2 runs (22 atoms, 4×4×4 k-mesh, 5 steps): 14 s each on 16 vCPUs (AMD EPYC).", "Our DFT code, PBEsol relaxation in a fixed cell for the elastic constants (22 atoms, 4×4×4 k-mesh, 4 steps): 15 s on 4 vCPUs (AMD EPYC).", "Together these used 8.5 vCPU-minutes."]}}